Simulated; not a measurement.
{"formula": "K2Zn(H2P2O7)2·2H2O", "space_group": "P-1", "property": "Seebeck coefficient against doping and temperature", "of": {"carriers": "electrons"}, "method": {"name": "Boltzmann equation at a constant relaxation time, on r²SCAN's bands with spin–orbit coupling", "program": "The DFT code and BoltzTraP2 26.3.1", "known_error": "In our only tests with gaps over 1 eV in r²SCAN, on three oxides and TiCoSb, whose gaps reach 2.2 eV, it fell short of all 14 measured coefficients, typically by a third."}, "notes": ["BoltzTraP2 interpolated the bands from 175 k-points that symmetry leaves distinct, and misses further points near the edges by about 1 meV.", "Each mass is that of one parabolic band with as many electrons and the same conductivity or Seebeck coefficient.", "The values without an axis are for grains of all orientations side by side. In so low a symmetry the axes are the conductivity's principal ones, which are found anew at each doping and temperature.", "While one sign of carrier conducts, the coefficient depends on how the relaxation time changes with energy, and not on its length. The second set of values has scattering in proportion to the density of states, which in doped crystals missed measurements by more, nearly always falling short, and sometimes had the wrong sign.", "The highest power factor is sought among the dopings of 10¹⁷ to 10²¹ per cm³ that give the coefficient the carriers' own sign, and leave the Fermi level within 0.5 eV of the gap.", "Doping only moves the Fermi level in the static crystal's bands, which is crude at 10²¹ per cm³. Phonon drag and polarons are left out, and whether the crystal can be so doped or so heated isn't calculated.", "The remaining notes are on the crystal's structure and ground state.", "The gap in r²SCAN is typically 20 to 30% too narrow, by our tests."], "caution": "Some of these results are doubtful; see the notes after them.", "values": {"net_doping_per_cm3": [1e+18, 1e+19, 1e+20, 1e+21], "seebeck_coefficient_microvolt_per_K": {"300 K": [-409, -218, -71, null], "600 K": [-499, -303, -127, null], "900 K": [-552, -355, -170, null]}, "seebeck_coefficient_with_scattering_by_density_of_states_microvolt_per_K": {"300 K": [-360, -175, -47, null], "600 K": [-451, -257, -92, null], "900 K": [-503, -307, -128, null]}, "seebeck_coefficient_by_axis_microvolt_per_K": {"best conducting": {"300 K": [-409, -218, -71, null], "600 K": [-499, -303, -128, null], "900 K": [-552, -355, -170, null]}, "second": {"300 K": [-409, -218, -71, null], "600 K": [-499, -303, -128, null], "900 K": [-552, -355, -170, null]}, "third": {"300 K": [-409, -218, -71, null], "600 K": [-499, -303, -127, null], "900 K": [-552, -355, -170, null]}}, "conductivity_over_relaxation_time_1e18_per_ohm_m_s": {"300 K": [0.054, 0.54, 5.2, null], "600 K": [0.053, 0.53, 5.2, null], "900 K": [0.052, 0.52, 5.1, null]}, "conductivity_over_relaxation_time_by_axis_1e18_per_ohm_m_s": {"best conducting": {"300 K": [0.056, 0.56, 5.5, null], "600 K": [0.055, 0.55, 5.4, null], "900 K": [0.054, 0.54, 5.3, null]}, "second": {"300 K": [0.054, 0.54, 5.2, null], "600 K": [0.053, 0.53, 5.2, null], "900 K": [0.052, 0.52, 5.1, null]}, "third": {"300 K": [0.051, 0.51, 5.0, null], "600 K": [0.05, 0.5, 4.9, null], "900 K": [0.049, 0.49, 4.8, null]}}, "fermi_level_above_the_conduction_band_bottom_eV": {"300 K": [-0.06, 0.01, 0.15, null], "600 K": [-0.17, -0.04, 0.13, null], "900 K": [-0.3, -0.12, 0.1, null]}, "conductivity_mass_in_electron_masses": {"300 K": [0.52, 0.53, 0.54, null], "600 K": [0.53, 0.54, 0.55, null], "900 K": [0.54, 0.55, 0.56, null]}, "seebeck_mass_in_electron_masses": {"300 K": [0.52, 0.52, 0.52, null], "600 K": [0.52, 0.52, 0.53, null], "900 K": [0.52, 0.52, 0.53, null]}, "highest_power_factor_over_relaxation_time_1e10_W_per_m_K2_s": {"300 K": 3.0, "600 K": 8.4, "900 K": 15}, "doping_at_that_power_factor_per_cm3": {"300 K": 3e+19, "600 K": 9e+19, "900 K": 2e+20}, "seebeck_coefficient_at_that_power_factor_microvolt_per_K": {"300 K": -129, "600 K": -132, "900 K": -133}, "gap_of_these_bands_eV": 5.86}, "structure": {"cell": {"a": 6.835, "b": 7.364, "c": 7.549, "alpha": 80.39, "beta": 72.46, "gamma": 82.96}, "sites": [["K", "2i", 0.3898, 0.7611, 0.2008], ["Zn", "1a", 0, 0, 0], ["H", "2i", 0.113, 0.3133, 0.7837], ["H", "2i", 0.1278, 0.1747, 0.642], ["H", "2i", 0.2508, 0.4529, 0.0315], ["H", "2i", 0.4477, 0.2259, 0.4266], ["P", "2i", 0.179, 0.2232, 0.2539], ["P", "2i", 0.2502, 0.6873, 0.7409], ["O", "2i", 0.0487, 0.2084, 0.7657], ["O", "2i", 0.0626, 0.7345, 0.6484], ["O", "2i", 0.2079, 0.1046, 0.1027], ["O", "2i", 0.2432, 0.8242, 0.8697], ["O", "2i", 0.2417, 0.488, 0.8317], ["O", "2i", 0.2661, 0.1433, 0.413], ["O", "2i", 0.2671, 0.4153, 0.1639], ["O", "2i", 0.4343, 0.7099, 0.5591]], "relaxed_in": "r²SCAN", "starting_structure": "a measured one from the Crystallography Open Database"}, "ground_state": {"method": "r²SCAN", "program": "dft", "energy_above_hull_meV_per_atom": 0, "magnetic_order": "none"}, "notes_on_the_results": {"notes": ["The bands have a gap of 5.86 eV, against a gap of 5.86 eV without spin–orbit coupling.", "Within 0.3 eV of their bottom, the conduction bands have minima at Γ (one valley).", "A null Seebeck coefficient at one doping is where the Fermi level would lie over 0.5 eV beyond the gap, which wasn't calculated."]}, "run_times": {"this_property": ["r²SCAN+SOC single point with band energies, 3 runs (31 atoms, 36 k-points): from 37 s (bands at 43 k-points) to 60 s (bands at 99 k-points) on 16 vCPUs (AMD EPYC), summing to 2.4 min.", "BoltzTraP2, band interpolation and Boltzmann transport (31 atoms, 14 bands, 175 irreducible k-points): 8 s on 4 vCPUs (AMD EPYC).", "BoltzTraP2, band interpolation and search for valleys (31 atoms, 14 bands, 175 irreducible k-points): 4 s on 4 vCPUs (AMD EPYC).", "Together these used 39 vCPU-minutes."]}}